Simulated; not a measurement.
{"formula": "TiF4", "space_group": "C2/c", "property": "band gap", "method": {"name": "HSE06, without phonons or spin–orbit coupling, but for the values that name the coupling", "program": "dft", "known_error": "We have no test on such crystals, and in our tests on other compounds of early transition metals HSE06 was usually wider than the measured gap, mostly an edge of absorption, by 0.4 to 1.0 eV."}, "notes": ["HSE06's band edges were sought on its k-mesh, at points where the ground state's bands lie at or near their edges, and where its own levels pointed to a narrower gap. So a place that symmetry doesn't fix is usually taken from those bands, and is only rough.", "Coordinates of k are in the reciprocal axes of the conventional cell."], "caution": "The crystal's structure or ground state is in some doubt; see the notes after the results.", "values": {"band_gap_eV": 7.25, "gap_type": "indirect", "valence_top_at": "Γ", "conduction_bottom_at": "near k = (0.83, 0.3, 0.23)", "least_direct_gap_eV": 7.3, "least_direct_gap_at": "Γ", "band_gap_with_spin_orbit_eV": 7.25}, "structure": {"cell": {"a": 9.143, "b": 5.706, "c": 4.884, "beta": 90.27}, "sites": [["Ti", "4e", 0, 0.1808, 0.25], ["F", "8f", 0.1083, 0.1017, 0.5669], ["F", "8f", 0.1248, 0.3734, 0.1039]], "relaxed_in": "r²SCAN+rVV10", "starting_structure": "a calculated one from the Open Quantum Materials Database"}, "ground_state": {"method": "r²SCAN+rVV10", "program": "dft", "energy_above_hull_meV_per_atom": 28, "band_gap_eV": 5.61, "magnetic_order": "none"}, "notes_on_the_results": {"notes": ["Spin–orbit coupling doesn't change the gap in r²SCAN on this structure, and so is taken not to change HSE06's.", "The remaining notes are on the crystal's structure and ground state.", "The crystal lies 28 meV per atom above another structure of this formula, one from our own calculations in space group P-42_1m.", "Another structure of this formula, one from the Materials Project in space group Pnma, lies 19 meV per atom below the crystal."]}, "run_times": {"this_property": ["HSE06 single point with band energies (10 atoms, 50 k-points, bands at 7 k-points): 17 s on 16 vCPUs (Intel Xeon).", "r²SCAN single point, 2 runs (10 atoms): 4 s (72 k-points) and 7 s (300 k-points) on 4 vCPUs (Intel Xeon).", "r²SCAN single point with band energies, 2 runs (10 atoms, 72 k-points): 5 s (bands at 36 k-points) and 7 s (bands at 118 k-points) on 4 vCPUs (Intel Xeon).", "r²SCAN+SOC single point with band energies (10 atoms, 72 k-points, with a search for the band edges over many further k-points): 7 s on 16 vCPUs (Intel Xeon).", "Together these used 7.9 vCPU-minutes.", "Of these, the runs added for a study of the band edges with spin–orbit coupling (methods run: r²SCAN, r²SCAN+SOC) used 3.4 vCPU-minutes.", "A calculation may also rest on runs that weren't added for it."]}}